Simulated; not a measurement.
{"material": "amorphous Hf₆₈Ti₃₂ oxide", "family": "amorphous high-κ oxides", "design": {"base": "Hf", "second": "Ti", "second_percent": 32, "third": null, "third_percent": 0, "fourth": null, "fourth_percent": 0, "nitrogen": 0}, "nominal_atomic_percent": {"Hf": 22.67, "O": 66.67, "Ti": 10.67}, "method": "One cell of this glass, which learned potentials quenched from the melt and DFT then relaxed. One cell's values scatter about the glass's. Springs kept the hot anions from pairing. So fast a quench leaves more disorder than a real glass has, and the composition may really crystallise or unmix. VASP then calculated the cells in r²SCAN+rVV10 at one k-point, without spin. A cell counts as relaxed if no force is over 0.15 eV/Å. A learned potential proposes how the ions follow a strain or a field, and directions in which it slides are pinned. That can leave one cell's modulus a fifth too high. The moduli are Voigt's averages, an upper bound. Neighbours are counted within 1.32 times the cation's usual distance to its three nearest anions, and their means are over the cations. The mean bond length averages each kind of bond's median. The formation energy is from the elements' crystals and molecules, whose runs had their own cutoff and k-meshes, with no correction. The electrons' responses are plain r²SCAN's. The spectrum is of independent electrons on a finer mesh, with the empty bands raised by HSE06's shift. Tauc's line is fitted where α is 30,000 to 200,000 per cm, and no gap is given where it ends well below the cells' lowest transitions. The index is at 633 nm, from ε∞ in a finite field, with that spectrum's dispersion.", "check_against_measurements": {"summary": "Against measurements on dense films and bulk glasses of oxides and oxynitrides, this method's mean error, and its root-mean-square error in a change, were: density 1% low and 5% (45 cases); Young's modulus 18% low and 21% (29 cases); index 1% high and 3% (34 cases); dielectric constant κ 3% low and 37% (76 cases); Tauc gap 13% low and 23% (31 cases, and 1 with no value). Over amorphous materials of all sorts, they were 1% high and 2% for 50 bond lengths, and 1% high and 13% for 53 coordination numbers. No formation energy or thermal conductivity was compared.", "properties": {"density": {"bar": "met", "least_change_taken_as_resolved": "12%"}, "Young's modulus": {"bar": "missed, with an error in a change of 21% (23% among films), against a bar of 11% and 64% for predicting no change", "least_change_taken_as_resolved": "26%"}, "refractive index": {"bar": "missed, with an error in a change of 4.1% among films, against a bar of 3.5% and 19% for predicting no change", "least_change_taken_as_resolved": "7%"}, "dielectric constant κ": {"bar": "missed, with an error in a change of 37% (45% among films), against a bar of 15% and 90% for predicting no change", "least_change_taken_as_resolved": "57%"}, "Tauc gap": {"bar": "missed, with an error in a change of 23%, against a bar of 9% and 39% for predicting no change", "least_change_taken_as_resolved": "26%"}, "mean bond length": {"bar": "missed, with an error in a change of 2.7% among films, against a bar of 2% and 22% for predicting no change", "least_change_taken_as_resolved": "4%"}, "mean coordination number": {"bar": "missed, with an error in a change of 13% (15% among films), against a bar of 10% and 69% for predicting no change", "least_change_taken_as_resolved": "17%"}}}, "atoms_in_the_cell": {"Hf": 23, "O": 68, "Ti": 11}, "density_g_per_cm3": 7.857, "youngs_modulus_gpa": 137.253, "mean_coordination": 6.382, "mean_bond_length_angstrom": 2.064, "formation_energy_ev_per_atom": -3.6, "bulk_modulus_gpa": 121.563, "shear_modulus_gpa": 52.314, "failures": [], "structure_from_the_learned_potential": {"cubic_cell_side_angstrom": 10.669, "positions_angstrom": {"Hf": [[1.429, 1.879, 4.128], [4.088, 8.83, 6.078], [2.557, 7.394, 3.238], [3.916, 5.208, 0.779], [6.469, 4.181, 2.349], [4.567, 2.291, 10.09], [9.367, 6.921, 2.879], [1.627, 5.034, 8.988], [9.575, 5.021, 0.121], [8.179, 5.08, 8.011], [6.442, 8.322, 8.142], [10.024, 10.474, 2.647], [8.821, 8.325, 5.592], [0.939, 7.705, 0.416], [2.519, 2.285, 7.129], [6.129, 8.841, 3.539], [7.189, 7.247, 0.378], [9.957, 2.168, 7.742], [4.492, 1.709, 4.783], [6.844, 0.136, 6.238], [0.647, 4.879, 5.353], [9.42, 2.954, 2.548], [1.344, 2.17, 0.211]], "O": [[0.725, 0.587, 7.465], [3.004, 1.287, 8.872], [0.693, 1.418, 2.171], [7.692, 2.9, 1.235], [5.03, 3.295, 3.577], [8.73, 0.421, 0.84], [7.446, 8.027, 2.188], [10.104, 5.586, 8.878], [7.56, 9.771, 4.669], [8.686, 5.086, 2.05], [8.457, 1.471, 6.527], [0.402, 0.16, 4.498], [5.834, 5.835, 1.212], [2.966, 4.211, 7.644], [7.737, 6.993, 4.485], [2.256, 5.877, 4.684], [0.656, 0.517, 10.087], [3.03, 7.142, 0.828], [3.221, 1.195, 0.657], [0.723, 7.062, 2.416], [0.899, 5.528, 0.24], [2.279, 9.242, 2.253], [0.302, 3.595, 3.695], [2.562, 0.829, 5.618], [5.49, 7.956, 10.048], [3.389, 5.435, 2.669], [7.99, 9.375, 7.157], [0.992, 5.904, 7.09], [10.441, 9.338, 0.996], [5.345, 3.717, 8.817], [9.347, 3.912, 6.642], [0.836, 3.054, 8.877], [8.934, 1.272, 3.373], [6.964, 4.437, 6.327], [9.452, 7.033, 0.687], [7.872, 8.754, 9.769], [6.29, 1.314, 10.03], [10.075, 6.172, 4.629], [10.62, 8.727, 9.208], [3.175, 1.116, 3.253], [4.557, 5.488, 6.006], [1.689, 7.122, 9.117], [8.858, 6.9, 7.199], [5.069, 10.331, 4.996], [6.364, 6.199, 7.854], [8.984, 0.743, 9.049], [9.685, 8.769, 3.726], [5.463, 9.969, 7.527], [7.959, 3.672, 3.864], [4.24, 7.687, 7.828], [6.507, 1.831, 5.121], [6.022, 7.934, 6.013], [5.056, 3.442, 0.993], [4.444, 7.867, 4.018], [7.756, 5.624, 9.972], [2.545, 9.534, 7.344], [2.3, 8.705, 4.981], [2.774, 3.675, 10.491], [10.308, 3.189, 0.701], [4.463, 2.135, 6.697], [0.761, 2.76, 6.103], [2.683, 9.28, 10.11], [5.801, 5.518, 3.887], [5.174, 9.955, 2.187], [0.015, 8.587, 6.46], [3.777, 5.785, 9.454], [8.63, 3.27, 9.138], [2.895, 3.282, 4.874]], "Ti": [[6.339, 6.096, 5.506], [3.932, 4.778, 4.345], [1.874, 10.454, 8.888], [7.966, 1.794, 10.388], [0.006, 7.303, 7.883], [3.637, 7.772, 9.583], [1.275, 9.961, 5.93], [3.473, 10.539, 1.937], [4.69, 5.086, 7.925], [9.384, 9.907, 10.099], [7.867, 3.038, 5.533]]}}, "structure_relaxed_by_dft": {"cubic_cell_side_angstrom": 10.653, "positions_angstrom": {"Hf": [[1.429, 1.884, 4.122], [4.077, 8.788, 6.078], [2.542, 7.376, 3.241], [3.896, 5.195, 0.776], [6.447, 4.177, 2.338], [4.564, 2.287, 10.07], [9.342, 6.93, 2.861], [1.62, 5.026, 8.964], [9.56, 5.02, 0.112], [8.175, 5.078, 7.987], [6.449, 8.3, 8.134], [10.012, 10.466, 2.654], [8.818, 8.309, 5.587], [0.936, 7.702, 0.418], [2.525, 2.284, 7.116], [6.127, 8.803, 3.58], [7.171, 7.239, 0.379], [9.953, 2.167, 7.725], [4.493, 1.688, 4.775], [6.83, 0.14, 6.253], [0.598, 4.877, 5.354], [9.412, 2.958, 2.529], [1.351, 2.156, 0.216]], "O": [[0.725, 0.577, 7.456], [2.992, 1.292, 8.87], [0.692, 1.434, 2.166], [7.687, 2.915, 1.221], [5.017, 3.284, 3.567], [8.735, 0.453, 0.842], [7.436, 8.019, 2.188], [10.097, 5.583, 8.862], [7.547, 9.756, 4.681], [8.688, 5.082, 2.045], [8.447, 1.472, 6.521], [0.406, 0.159, 4.486], [5.82, 5.827, 1.202], [2.967, 4.207, 7.625], [7.701, 7.003, 4.464], [2.233, 5.842, 4.676], [0.646, 0.509, 10.075], [3.03, 7.14, 0.818], [3.236, 1.177, 0.652], [0.715, 7.052, 2.409], [0.91, 5.525, 0.237], [2.265, 9.223, 2.249], [0.304, 3.602, 3.693], [2.556, 0.823, 5.606], [5.475, 7.931, 10.02], [3.383, 5.441, 2.662], [7.978, 9.356, 7.154], [1.001, 5.895, 7.078], [10.419, 9.326, 1.009], [5.332, 3.737, 8.806], [9.36, 3.921, 6.627], [0.85, 3.04, 8.848], [8.917, 1.285, 3.385], [6.984, 4.431, 6.291], [9.432, 7.029, 0.684], [7.848, 8.76, 9.766], [6.294, 1.329, 10.006], [10.03, 6.202, 4.643], [10.583, 8.696, 9.211], [3.169, 1.116, 3.243], [4.556, 5.458, 5.993], [1.683, 7.12, 9.091], [8.841, 6.896, 7.191], [5.063, 10.294, 5.009], [6.361, 6.183, 7.812], [8.977, 0.748, 9.028], [9.663, 8.765, 3.722], [5.45, 9.923, 7.534], [7.937, 3.671, 3.833], [4.223, 7.622, 7.806], [6.512, 1.82, 5.091], [6.01, 7.917, 5.992], [5.047, 3.435, 0.985], [4.422, 7.836, 4.039], [7.745, 5.631, 9.938], [2.557, 9.528, 7.334], [2.275, 8.674, 4.976], [2.77, 3.657, 10.486], [10.296, 3.182, 0.673], [4.478, 2.09, 6.705], [0.761, 2.745, 6.09], [2.651, 9.258, 10.093], [5.776, 5.511, 3.868], [5.173, 9.927, 2.214], [0.015, 8.59, 6.467], [3.743, 5.776, 9.448], [8.629, 3.277, 9.117], [2.908, 3.25, 4.882]], "Ti": [[6.336, 6.083, 5.488], [3.92, 4.764, 4.338], [1.867, 10.446, 8.868], [7.972, 1.816, 10.365], [0.013, 7.298, 7.88], [3.619, 7.762, 9.57], [1.282, 9.946, 5.91], [3.48, 10.514, 1.944], [4.67, 5.108, 7.917], [9.366, 9.904, 10.098], [7.866, 3.014, 5.495]]}}, "run_times": ["melt and quench on the learned potential PET-MAD-S 1.6 (with VASP's single points, to correct its pressure), 6 runs (99 to 102 atoms): 4,919 to 9,032 s each on 4 vCPUs (AMD EPYC, Intel Xeon).", "r²SCAN+rVV10 relaxation in VASP, 6 runs (99 to 102 atoms): 521 to 6,483 s each on 16 vCPUs (AMD EPYC, Intel Xeon).", "r²SCAN response to a field in VASP, 4 runs (99 to 102 atoms): 925 to 1,988 s each on 16 vCPUs (AMD EPYC, Intel Xeon).", "r²SCAN+rVV10 force constants in VASP, 4 runs (99 to 102 atoms): 646 to 1,342 s each on 16 vCPUs (AMD EPYC, Intel Xeon).", "r²SCAN+rVV10 elastic constants in VASP, 6 runs (99 to 102 atoms): 1,114 to 1,790 s each on 16 vCPUs (AMD EPYC, Intel Xeon).", "HSE06 levels in VASP, 4 runs (99 to 102 atoms): 231 to 482 s each on 16 vCPUs (AMD EPYC, Intel Xeon).", "r²SCAN optical spectrum in VASP, 4 runs (99 to 102 atoms): 630 to 937 s each on 16 vCPUs (AMD EPYC, Intel Xeon)."]}